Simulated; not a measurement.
{"formula": "LaEuPd4Si4", "space_group": "P4/mmm", "property": "Mössbauer parameters", "of": {"nucleus": "151Eu"}, "method": {"name": "r²SCAN", "program": "dft", "known_error": "In our tests its isomer shifts missed 26 measured ones by 1.3 mm/s on average, of a range of 14."}, "notes": ["The parameters are for atoms at rest. Velocities are for the γ ray of 21.54 keV. The coupling is eQVzz, for the ground level's tabulated quadrupole moment Q of +903 mb (Stone, IAEA, INDC(NDS)-0833, 2021).", "The isomer shift is against EuF₃, from the density at the nucleus by a straight line that is fitted to the measured shifts of 26 sites. It spreads the shifts of Eu(II) about half as widely again as they are measured. For Eu(III) it has held only in oxides and a fluoride. Beside Cl and Br, r²SCAN left that ion partly divalent, and its shift 4 mm/s too low. We haven't compared this nucleus's calculated couplings with measured ones.", "Spin–orbit coupling is left out, which can move the gradients at and beside Eu. In our tests it moved some heavy elements' by next to nothing, and Bi's in Bi₂Se₃ by over half.", "The gradients are those of the magnetic state, whose order, uneven filling of the orbitals or slight distortion can give a site a gradient or an asymmetry that the structure's symmetry forbids.", "In a metal, Eu that is really trivalent or of intermediate valence can come out too nearly divalent, with a shift that is several mm/s too low.", "The remaining notes are on the crystal's structure and ground state.", "r²SCAN puts Eu's filled 4f levels too high, which narrows the gap of a compound of divalent Eu or closes it, and its volume can be 5% too small. It also binds trivalent Eu too weakly, by about 0.6 eV for each Eu atom beyond its usual error, in our test against measurement.", "r²SCAN can choose the wrong magnetic order in a metal."], "structure": {"cell": {"a": 4.262, "c": 9.939}, "sites": [["La", "1a", 0, 0, 0], ["Eu", "1d", 0.5, 0.5, 0.5], ["Pd", "4i", 0, 0.5, 0.2522], ["Si", "2g", 0, 0, 0.3786], ["Si", "2h", 0.5, 0.5, 0.122]], "relaxed_in": "r²SCAN", "starting_structure": "a guess, made by putting other elements into another crystal's structure, and relaxing or resizing it with learned potentials"}, "values": {"sites": {"Eu": {"isomer_shift_mm_per_s": -7.3, "quadrupole_coupling_mm_per_s": -2.28, "Vzz_1e21_V_per_m2": -1.81, "asymmetry": 0, "Vzz_axis": "along c"}}}, "ground_state": {"method": "r²SCAN", "program": "dft", "energy_above_hull_meV_per_atom": 2, "magnetic_order": "antiferromagnetic"}, "notes_on_the_results": {"notes": ["No hyperfine field is given, since in our tests at Eu and Gd its contact part was 3 to 8 times the whole measured field."]}, "run_times": {"this_property": ["r²SCAN single point with electric field gradients, 2 runs (20 atoms, spin-polarised): 4.0 min (512 k-points) and 4.5 min (256 k-points) on 16 vCPUs (Intel Xeon)."]}}